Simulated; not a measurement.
{"material": "amorphous SiO₂/largely crystalline HfO₂ with an oxide layer of 75% Ce and 25% Gd", "family": "dipole layers between amorphous silica and largely crystalline hafnia", "design": {"dopant": "Ce", "codopant": "Gd", "share": 25}, "added_cations_1e14_per_cm2": {"Ce": 5.44, "Gd": 1.81}, "method": "Learned potentials made this structure. NEP89 quenched the two films, and PET-MAD relaxed them, and then, with every mass set to 25 u, melted the middle of the stack at 5000 K, held it at 3200 K for 4.5 ps, cooled it to 1400 K in 9 ps and then to 100 K, and relaxed it. r²SCAN in VASP at 420 eV (PAW, Γ point, dipole correction) then relaxed it for up to 12 steps, towards 0.12 eV/Å. Atoms tagged 0 stayed where the potentials put them, and those tagged 2 moved as one body. A threshold shift is the vacuum step of a blank, which is the same stack with a layer of HfO₂, less this stack's. The learned potential is poor for open 4f shells, so it melted Y in place of Gd, and only the DFT relaxation tells the two apart. There Gd is trivalent, with its 4f electrons held in the core, so their levels are left out of the gap. Our DFT code has no PAW file of Eu, Gd or Yb with 4f in the core, so VASP calculated these cells. The undoped ones are our DFT code's.", "check_against_measurements": "This method missed its check: for six elements, differences between mean shifts were 0.32 V off, where 0.25 was allowed and predicting no change gives 0.44. That supports a large change's direction, and not its size. The other quantities are unchecked. No measured shift was compared for Ce. Measured with Gd alone, in other stacks: about −0.35 V from a cap of unknown dose, though +0.11 V without the gate's silicon overlayer (Caraveo-Frescas et al., Applied Physics Letters, 2012).", "limits": "There is no silicon channel, gate metal or fixed charge, and the layer was put at the interface by hand. The potentials have no explicit long-range electrostatics. PET-MAD's energies favour large dipoles more than r²SCAN's do, so it probably exaggerates differences between layers. The slab's free faces can set its gap. The melt's height is fixed by an assumed volume for each oxide, which the added thickness mostly repeats.", "note": "This is one small glass. Its step scatters from glass to glass by 0.6 to 1.2 V, depending on the layer, so only the mean of many is a prediction. A state's shares are of its weight inside VASP's PAW spheres, and another division would give other shares.", "zero_of_the_shifts": "The blank only adds HfO₂ to HfO₂, which should shift nothing, yet its vacuum step lies 0.26 ± 0.05 V from that of the stack with no layer, for an unknown cause. So the zero of these shifts is unsure by about that much, and those from the blank were mostly more negative than the measured ones.", "threshold_shift_of_all_cells_V": {"mean": -0.508, "standard_error": 0.065, "cells": 121, "mean_from_the_stack_with_no_layer": -0.233}, "r2SCAN": {"vacuum_step_hafnia_less_silica_eV": -0.73, "slab_gap_eV": 1.318, "highest_filled_state_shares": {"Si": 0.0, "O": 0.94, "Hf": 0.06, "Gd": 0.0, "Ce": 0.01}, "lowest_empty_state_shares": {"Si": 0.0, "O": 0.01, "Hf": 0.0, "Gd": 0.0, "Ce": 0.99}, "threshold_shift_V": -0.688, "largest_force_left_eV_per_angstrom": 0.66, "dopants": {"Ce": {"effective_coordination_number": 4.8, "oxygen_bond_angstrom": 2.212, "share_of_its_oxygens_on_Si": 0.52, "share_of_its_oxygens_on_Hf": 0.48}, "Gd": {"effective_coordination_number": 5.49, "oxygen_bond_angstrom": 2.321, "share_of_its_oxygens_on_Si": 0.64, "share_of_its_oxygens_on_Hf": 0.18}}, "Si_O_Si_bridges": 40, "oxygens_on_one_Si": 17, "O_O_bonds": 0}, "structure_from_the_learned_potentials": {"cell_angstrom": [10.5, 10.5, 30.0], "elements": "Si O O Si Si Si Si O O Si Si O Si O O O O O O Si O O Si O O O O Si O Si O Si O O O O O O Si O O O Si O Si O Si Si O Si O Si Si O O Si O O O O O O O Si O Si O O O O O O O O O Hf Hf Hf O O O Hf O Hf O Hf O Hf Hf Hf O O O Hf O O Hf Hf O O Hf Hf O O O Hf O O Hf O O Hf O O O O O Hf Hf O O Hf O O Hf O O Hf Hf O O O O O O O O O O O Hf O O O O O O Gd O Ce O O Ce O Ce O Ce Gd O O Ce O Ce O O O O", "tags": "00011000001101010111011001100101111101110100111110001101111001001010101012121222221222212211211211212121112211121121212211221222211121121121112211111111111111111111111", "positions_angstrom": [[0.76, 0.581, 6.154], [4.452, 4.374, 8.32], [8.65, 3.185, 7.044], [3.328, 5.45, 13.585], [9.989, 5.285, 10.52], [4.683, 7.5, 6.854], [5.706, 1.906, 6.247], [0.191, 9.733, 6.861], [2.17, 0.05, 5.502], [8.631, 1.666, 6.454], [6.103, 6.485, 10.763], [4.675, 7.286, 10.616], [9.533, 9.768, 8.004], [3.594, 3.743, 10.843], [4.379, 6.017, 6.241], [0.531, 4.602, 11.555], [1.183, 1.844, 7.08], [4.532, 10.408, 18.807], [8.65, 5.464, 11.346], [7.938, 1.422, 16.566], [5.341, 3.475, 5.982], [4.601, 4.487, 13.034], [7.899, 5.642, 12.772], [3.704, 10.429, 7.757], [3.813, 7.754, 8.21], [6.704, 0.194, 12.574], [10.496, 6.72, 9.869], [9.352, 4.511, 7.647], [2.787, 3.875, 6.344], [0.891, 3.696, 12.894], [4.206, 8.718, 5.864], [8.893, 7.709, 14.787], [10.424, 9.541, 9.374], [8.912, 6.454, 13.737], [10.208, 3.272, 13.912], [9.598, 0.565, 12.496], [7.197, 1.58, 5.704], [5.704, 0.083, 9.98], [3.223, 4.339, 9.41], [5.869, 4.871, 10.683], [8.646, 0.603, 7.697], [2.89, 6.839, 12.938], [1.56, 3.396, 7.291], [2.054, 3.38, 8.836], [3.334, 7.324, 9.698], [2.014, 8.023, 15.995], [0.436, 8.231, 10.258], [5.037, 3.816, 11.582], [2.107, 8.33, 10.195], [7.62, 7.162, 8.002], [9.89, 1.242, 5.461], [4.726, 0.668, 8.787], [5.551, 0.668, 11.555], [5.688, 2.339, 11.534], [8.622, 8.436, 8.0], [10.294, 9.687, 12.852], [7.07, 6.908, 9.516], [3.557, 1.318, 9.724], [3.831, 3.314, 16.138], [9.582, 4.357, 9.243], [0.354, 4.46, 7.012], [5.992, 2.0, 14.347], [4.675, 0.869, 5.527], [4.265, 4.461, 6.696], [10.295, 8.526, 11.691], [3.661, 10.243, 6.132], [2.681, 5.849, 9.592], [8.454, 5.859, 7.418], [9.819, 8.917, 14.181], [5.608, 1.663, 7.864], [2.046, 4.475, 13.748], [6.298, 7.531, 7.116], [2.335, 5.078, 20.658], [6.527, 1.588, 24.536], [10.265, 1.614, 20.864], [5.089, 1.587, 23.011], [6.11, 1.358, 19.236], [10.344, 5.082, 23.006], [6.201, 10.336, 22.724], [8.972, 5.081, 24.475], [3.675, 6.842, 22.531], [10.339, 1.586, 23.008], [8.175, 2.901, 15.842], [5.086, 8.588, 23.016], [3.673, 10.34, 22.528], [7.674, 10.335, 24.109], [8.933, 3.327, 22.523], [3.195, 6.987, 20.441], [7.677, 6.835, 24.109], [7.678, 3.332, 24.107], [7.358, 8.209, 14.976], [5.285, 3.277, 19.036], [3.716, 8.592, 24.488], [0.991, 5.009, 19.108], [7.216, 10.041, 19.312], [8.927, 6.837, 22.524], [3.352, 10.351, 20.486], [5.813, 8.635, 19.011], [1.275, 8.587, 24.536], [10.192, 5.082, 20.895], [2.424, 6.837, 24.113], [9.118, 3.276, 20.381], [6.21, 3.335, 22.715], [7.761, 4.806, 20.012], [9.739, 8.5, 20.814], [3.618, 3.314, 20.338], [0.96, 3.334, 22.716], [6.533, 5.083, 24.536], [0.591, 7.7, 17.407], [7.414, 4.145, 13.198], [4.659, 6.914, 19.147], [2.426, 3.335, 24.11], [0.142, 9.392, 18.245], [10.101, 6.514, 18.787], [0.953, 6.837, 22.723], [4.818, 8.723, 20.892], [0.951, 10.338, 22.722], [8.898, 6.717, 20.36], [2.422, 10.338, 24.112], [8.968, 8.587, 24.479], [6.959, 5.594, 15.32], [3.16, 5.051, 16.92], [3.717, 1.587, 24.485], [3.682, 3.333, 22.527], [5.975, 5.308, 19.22], [6.202, 6.838, 22.725], [1.28, 5.084, 24.536], [10.338, 8.588, 23.008], [5.093, 5.084, 23.012], [5.693, 8.51, 17.045], [2.745, 3.853, 18.515], [7.75, 1.924, 20.078], [8.924, 10.338, 22.522], [4.903, 5.036, 20.891], [4.883, 1.538, 20.918], [6.528, 8.586, 24.539], [2.579, 1.582, 19.812], [9.098, 1.23, 17.632], [1.275, 1.59, 24.537], [2.238, 8.722, 20.358], [5.744, 7.091, 15.699], [1.355, 1.715, 16.494], [3.721, 5.086, 24.481], [8.967, 1.582, 24.482], [1.429, 9.972, 12.984], [4.88, 8.322, 14.322], [1.131, 4.992, 16.804], [8.244, 1.995, 13.46], [6.398, 1.403, 17.151], [2.78, 8.692, 14.251], [3.953, 5.835, 15.082], [3.837, 0.061, 15.491], [3.16, 1.456, 17.119], [7.19, 7.162, 19.384], [9.439, 10.428, 19.653], [5.254, 5.465, 17.242], [5.916, 10.275, 14.765], [10.349, 3.25, 16.389], [2.204, 6.602, 18.46], [7.997, 0.462, 15.243], [5.982, 3.818, 15.264], [10.181, 3.547, 18.67], [2.212, 0.765, 11.215], [9.603, 7.314, 16.169], [6.684, 6.679, 12.272], [4.107, 0.208, 12.187], [1.573, 2.363, 12.25]]}, "structure_after_r2SCAN": {"cell_angstrom": [10.5, 10.5, 30.0], "elements": "Si O O Si Si Si Si O O Si Si O Si O O O O O O Si O O Si O O O O Si O Si O Si O O O O O O Si O O O Si O Si O Si Si O Si O Si Si O O Si O O O O O O O Si O Si O O O O O O O O O Hf Hf Hf O O O Hf O Hf O Hf O Hf Hf Hf O O O Hf O O Hf Hf O O Hf Hf O O O Hf O O Hf O O Hf O O O O O Hf Hf O O Hf O O Hf O O Hf Hf O O O O O O O O O O O Hf O O O O O O Gd O Ce O O Ce O Ce O Ce Gd O O Ce O Ce O O O O", "tags": "00011000001101010111011001100101111101110100111110001101111001001010101012121222221222212211211211212121112211121121212211221222211121121121112211111111111111111111111", "positions_angstrom": [[0.76, 0.581, 6.154], [4.452, 4.374, 8.32], [8.65, 3.185, 7.044], [3.409, 5.839, 13.539], [9.992, 5.331, 10.518], [4.683, 7.5, 6.854], [5.706, 1.906, 6.247], [0.191, 9.733, 6.861], [2.17, 0.05, 5.502], [8.631, 1.666, 6.454], [6.134, 6.614, 10.756], [4.723, 7.425, 10.583], [9.533, 9.768, 8.004], [3.607, 3.678, 10.84], [4.379, 6.017, 6.241], [0.587, 4.548, 11.46], [1.183, 1.844, 7.08], [4.797, 10.744, 18.651], [8.746, 5.634, 11.433], [8.157, 1.871, 16.487], [5.341, 3.475, 5.982], [4.573, 4.735, 12.986], [7.927, 5.907, 12.907], [3.704, 10.429, 7.757], [3.813, 7.754, 8.21], [6.791, 0.372, 12.585], [10.545, 6.748, 9.85], [9.352, 4.511, 7.647], [2.787, 3.875, 6.344], [0.999, 3.99, 12.945], [4.206, 8.718, 5.864], [9.145, 8.043, 14.685], [10.431, 9.558, 9.346], [9.107, 6.786, 13.656], [10.27, 3.554, 13.888], [9.825, 0.816, 12.19], [7.197, 1.58, 5.704], [5.704, 0.189, 10.03], [3.237, 4.337, 9.415], [5.819, 5.011, 10.669], [8.646, 0.603, 7.697], [3.104, 7.23, 12.83], [1.56, 3.396, 7.291], [2.054, 3.38, 8.836], [3.36, 7.359, 9.708], [2.258, 8.485, 15.861], [0.484, 8.266, 10.223], [5.046, 3.953, 11.596], [2.134, 8.343, 10.152], [7.62, 7.162, 8.002], [9.89, 1.242, 5.461], [4.726, 0.668, 8.787], [5.602, 0.817, 11.591], [5.758, 2.494, 11.559], [8.622, 8.436, 8.0], [10.432, 9.909, 12.625], [7.103, 6.94, 9.504], [3.554, 1.378, 9.667], [4.044, 3.752, 16.065], [9.582, 4.357, 9.243], [0.354, 4.46, 7.012], [6.134, 2.232, 14.312], [4.675, 0.869, 5.527], [4.265, 4.461, 6.696], [10.347, 8.614, 11.646], [3.661, 10.243, 6.132], [2.76, 5.849, 9.672], [8.454, 5.859, 7.418], [9.936, 9.322, 14.035], [5.608, 1.663, 7.864], [2.026, 5.009, 13.699], [6.298, 7.531, 7.116], [2.613, 5.469, 20.514], [6.786, 1.946, 24.331], [10.513, 1.996, 20.671], [5.348, 1.945, 22.805], [6.37, 1.687, 19.108], [10.604, 5.44, 22.801], [6.46, 10.694, 22.518], [9.231, 5.439, 24.269], [3.934, 7.2, 22.326], [10.598, 1.944, 22.802], [8.232, 3.447, 15.978], [5.346, 8.946, 22.811], [3.932, 10.698, 22.323], [7.934, 10.693, 23.903], [9.193, 3.685, 22.318], [3.515, 7.35, 20.257], [7.936, 7.192, 23.904], [7.937, 3.69, 23.901], [7.639, 8.564, 15.04], [5.539, 3.622, 18.812], [3.975, 8.95, 24.283], [1.235, 5.421, 18.995], [7.43, 10.38, 19.192], [9.186, 7.195, 22.319], [3.609, 10.707, 20.294], [6.06, 8.971, 18.812], [1.534, 8.945, 24.33], [10.437, 5.456, 20.71], [2.684, 7.195, 23.908], [9.372, 3.647, 20.209], [6.469, 3.693, 22.51], [8.04, 5.17, 19.793], [10.007, 8.862, 20.622], [3.904, 3.692, 20.165], [1.22, 3.692, 22.51], [6.792, 5.441, 24.331], [0.897, 8.118, 17.276], [7.497, 4.283, 13.104], [4.923, 7.201, 18.874], [2.685, 3.692, 23.904], [0.447, 9.81, 18.081], [10.379, 6.911, 18.631], [1.213, 7.194, 22.517], [5.058, 9.025, 20.673], [1.211, 10.696, 22.517], [9.138, 7.076, 20.172], [2.681, 10.696, 23.907], [9.227, 8.944, 24.274], [6.975, 6.059, 14.599], [3.379, 5.502, 16.851], [3.976, 1.945, 24.28], [3.942, 3.691, 22.322], [6.274, 5.653, 18.996], [6.461, 7.195, 22.52], [1.54, 5.442, 24.33], [10.598, 8.945, 22.803], [5.352, 5.442, 22.806], [5.887, 8.96, 16.847], [3.007, 4.266, 18.403], [7.997, 2.309, 19.909], [9.183, 10.695, 22.316], [5.196, 5.399, 20.669], [5.14, 1.906, 20.729], [6.787, 8.944, 24.333], [2.89, 1.936, 19.571], [9.327, 1.631, 17.538], [1.534, 1.948, 24.332], [2.528, 9.071, 20.143], [5.968, 7.457, 15.531], [1.612, 2.107, 16.331], [3.98, 5.443, 24.275], [9.226, 1.939, 24.276], [1.564, 10.174, 12.708], [5.135, 8.719, 14.212], [1.428, 5.373, 16.667], [8.349, 2.217, 13.178], [6.612, 1.621, 17.024], [3.03, 9.131, 14.077], [4.09, 6.237, 15.006], [4.035, 0.426, 15.439], [3.391, 1.852, 17.044], [7.448, 7.504, 19.155], [9.674, 10.791, 19.52], [5.733, 5.829, 16.954], [6.171, 10.596, 14.944], [10.557, 3.635, 16.25], [2.466, 6.984, 18.31], [8.32, 0.987, 15.112], [6.122, 4.115, 15.113], [10.468, 3.94, 18.539], [2.255, 1.26, 11.271], [9.95, 7.68, 16.028], [6.776, 6.894, 12.195], [4.115, 0.467, 12.197], [1.893, 2.66, 12.691]]}, "run_times": ["melt and quench of 2 cells with the learned potential PET-MAD, 64 runs (167 atoms): 2,707 to 6,148 s each on 4 vCPUs (AMD EPYC, Intel Xeon).", "r²SCAN relaxation in VASP, 127 runs (167 atoms): 1,610 to 22,745 s each on 16 vCPUs (AMD EPYC, Intel Xeon).", "HSE06 single point in VASP, 4 runs (167 atoms): 1,684 to 2,945 s each on 16 vCPUs (AMD EPYC, Intel Xeon).", "r²SCAN relaxation in VASP, with no result as it passed its time limit: 24,004 s on 16 vCPUs (Intel Xeon)."]}